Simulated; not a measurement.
{"formula": "PbO2", "space_group": "Pa-3", "property": "Bader charges", "method": {"name": "r²SCAN, with Bader's analysis of the density", "program": "our DFT code", "known_error": "In our tests on over 100 crystals, our DFT code's and VASP's mean charges of an element differed by 0.01 e in the median, and by about 0.3 e at most, in perchlorates, where our DFT code's match a calculation with all the electrons."}, "notes": ["A Bader charge is not an oxidation state: in a salt it's usually smaller, and in an alloy it also counts how the atoms share the space.", "Our own script averages the atoms' charges, and gives any maximum of the density on a bond between two like atoms of a non-metal or metalloid to those atoms.", "Electrons between the atoms, as in an electride, count as an atom's unless the density has a maximum there.", "The values leave out spin–orbit coupling."], "caution": "The crystal's structure or ground state is in some doubt; see the notes after the results.", "values": {"mean_charges_e": {"Pb": 2.18, "O": -1.09}, "mean_basin_volumes_Å3": {"Pb": 13.7, "O": 12.4}}, "structure": {"cell": {"a": 5.367}, "sites": [["Pb", "4a", 0, 0, 0], ["O", "8c", 0.337, 0.337, 0.337]], "relaxed_in": "r²SCAN", "starting_structure": "a calculated one from the Materials Cloud three-dimensional crystals database, as copied in the data set Massive Atomic Diversity"}, "ground_state": {"method": "r²SCAN", "program": "our DFT code", "energy_above_hull_meV_per_atom": 35, "magnetic_order": "none"}, "notes_on_the_results": {"notes": ["The remaining notes are on the crystal's structure and ground state.", "The crystal lies 35 meV per atom above another structure of this formula, a measured one (COD 9014175) in space group P4_2/mnm.", "The ground state's bands, in r²SCAN, touch or overlap only slightly, and that functional can close a real gap."]}, "run_times": {"this_property": ["Our DFT code, r²SCAN single point with Bader charges (12 atoms, 9×9×9 k-mesh): 37 s on 4 vCPUs (Intel Xeon)."]}}